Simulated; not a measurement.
{"formula": "Ti8CuSb2", "space_group": "C2/m", "property": "electric field gradients and quadrupole couplings", "method": {"name": "r²SCAN", "program": "dft", "known_error": "In our tests on 74 crystals, none a known magnet or with a U, 83 quadrupole couplings lay typically 10% from the measured ones, but small ones can be far off, and in four salts with nearly degenerate d orbitals Fe's Mössbauer splittings were mostly 1.6 to 3 times too large."}, "notes": ["The gradients are for atoms at rest. Vzz is the tensor's principal value of largest size. A coupling is the size of eQVzz/h, for the isotope's tabulated quadrupole moment Q (Stone, IAEA, INDC(NDS)-0833, 2021). A site's number counts its element's sites in the structure's order.", "Spin–orbit coupling is left out, which can move the gradients at and beside Sb. In our tests it moved some heavy elements' by next to nothing, and Bi's in Bi₂Se₃ by over half.", "The gradients are those of the magnetic state, whose order, uneven filling of the orbitals or slight distortion can give a site a gradient or an asymmetry that the structure's symmetry forbids. Where it makes a site's atoms differ, the largest is given. An NQR line leaves out the hyperfine field of that order, which would split it.", "The remaining notes are on the crystal's structure and ground state.", "r²SCAN can give a metal moments that are too large, or that the real one lacks, and can choose the wrong order."], "caution": "Some of these results are doubtful; see the notes after them.", "values": {"sites": {"Ti1": {"Vzz_1e21_V_per_m2": -1.38, "asymmetry": 0.25, "isotope": "49Ti", "quadrupole_coupling_size_MHz": 8.22, "highest_NQR_line_MHz": 1.75}, "Ti2": {"Vzz_1e21_V_per_m2": -2.28, "asymmetry": 0.51, "isotope": "49Ti", "quadrupole_coupling_size_MHz": 13.6, "highest_NQR_line_MHz": 2.84}, "Ti3": {"Vzz_1e21_V_per_m2": -1.92, "asymmetry": 0.86, "isotope": "49Ti", "quadrupole_coupling_size_MHz": 11.5, "highest_NQR_line_MHz": 2.27}, "Ti4": {"Vzz_1e21_V_per_m2": -3.33, "asymmetry": 0.93, "isotope": "49Ti", "quadrupole_coupling_size_MHz": 19.9, "highest_NQR_line_MHz": 3.86}, "Cu": {"Vzz_1e21_V_per_m2": -5.49, "asymmetry": 0.53, "Vzz_axis": "at 50° to its shortest bond (to Ti)", "isotope": "63Cu", "quadrupole_coupling_size_MHz": 29.2, "highest_NQR_line_MHz": 15.3}, "Sb": {"Vzz_1e21_V_per_m2": -4.19, "asymmetry": 0.95, "isotope": "121Sb", "quadrupole_coupling_size_MHz": 55.0, "highest_NQR_line_MHz": 14.7}}}, "structure": {"cell": {"a": 15.376, "b": 4.574, "c": 5.389, "beta": 89.82}, "sites": [["Ti", "4i", 0.0846, 0, 0.565], ["Ti", "4i", 0.1644, 0, 0.1211], ["Ti", "4i", 0.27, 0, 0.6592], ["Ti", "4i", 0.4585, 0, 0.7307], ["Cu", "2a", 0, 0, 0], ["Sb", "4i", 0.3494, 0, 0.1867]], "relaxed_in": "r²SCAN", "starting_structure": "a calculated one from the Alexandria database"}, "ground_state": {"method": "r²SCAN", "program": "dft", "energy_above_hull_meV_per_atom": 66, "magnetic_order": "antiferromagnetic"}, "notes_on_the_results": {"notes": ["By Löwdin's projections, Cu's d orbitals hold 9.67 electrons, and dxy + dx²−y² − (dxz + dyz)/2 − dz² is 0.00, with z along the axis of Vzz. These counts move charge from anions to cations, so they compare only between sites with like neighbours, and to about 0.03 electron. A positive imbalance makes Vzz more positive, but uneven p orbitals, which aren't counted, often outweigh it.", "At Ti1, Ti2, Ti3, Ti4 and Sb, a coarser mesh of k-points may change the gradient by up to a quarter, or by 0.04 × 10²¹ V/m² where it is small.", "Where the asymmetry is near 1, Vzz's sign and axis say little."]}, "run_times": {"this_property": ["r²SCAN single point with electric field gradients, 2 runs (22 atoms, spin-polarised): 84 s (252 k-points) and 2.2 min (480 k-points) on 16 vCPUs (AMD EPYC).", "r²SCAN single point (22 atoms, 252 k-points, spin-polarised): 2.0 min on 16 vCPUs (AMD EPYC).", "Together these used 89 vCPU-minutes."]}}